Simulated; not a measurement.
{"title": "Si dissolved in Rh", "series": ["Guests in Rh, on the host's site", "Si in elemental metals, on the host's site"], "method": "Plane-wave PAW DFT in our DFT code, in a neutral periodic cell of the ideal crystal, of fixed size, at 0 K, with no zero-point energy or spin–orbit coupling. The learned potential PET-OMat-S 1.0 proposed starting structures, and gives none of the values. r²SCAN relaxed them with quicker settings: a 2×2×2 k-mesh, a smearing of 0.2 eV, coarser grids, larger cores for a host's late metals, and plane waves that fade out around 390 eV. r²SCAN's energies are single points at those structures, on a 6×6×6 mesh (interpolated from a coarser one) with that cutoff at 450 eV and a search for lower electronic and magnetic states, and are extrapolated from a smearing of 0.1 eV to none. PBEsol, RPBE and optB86b-vdW gave single points on the coarse mesh, with spin only where r²SCAN has moments and with those structures stretched to each one's own lattice, and take r²SCAN's correction for the mesh.", "definitions": "A solution energy is that of putting one guest atom in the crystal, and is positive where that costs energy. The guest comes from diamond-cubic Si. A removed host atom joins the host. A relaxation volume is by how much the defect would swell a free crystal, from the cell's pressure. The strain energy is roughly what that swelling would take off the solution energy, and hasn't been taken off. A route's highest saddle includes the making of any vacancy, and so is its activation energy in equilibrium, along its easiest direction. Routes and sites that aren't listed aren't compared, and may be lower.", "known_errors": "These solution energies haven't been checked against measurements. In metals, solutes' activation energies by vacancies were on average 6% off the measured ones, and their differences 74%. That misses our mark for the differences. In tests, a final mesh 1.6 times as dense moved 9 solution energies by 0.03 eV on average (0.9% of their size, and 0.06 eV at most). Cells of twice the size moved 15 solution energies by 0.05 eV on average (1.4% of their size, and 0.19 eV at most). VASP in our DFT code's place moved 9 solution energies by 0.01 eV on average (0.3% of their size, and 0.03 eV at most).", "host": {"name": "Rh", "structure": "face-centred cubic", "space_group": "Fm-3m (225)", "r²SCAN lattice constants, Å": [3.801, 3.801, 3.801], "r²SCAN bulk modulus, GPa": 280, "supercell": "108 sites, at least 11.4 Å from their images"}, "sites": {"on the Rh site": {"solution energy, eV": {"r²SCAN": -1.44, "PBEsol": -1.48, "RPBE": -1.3, "optB86b-vdW": -1.27}, "agreement": "r²SCAN, PBEsol, RPBE and optB86b-vdW put it from -1.48 to -1.27 eV, a spread of 15% of r²SCAN's value.", "in r²SCAN": {"guest's nearest atoms' distances, Å": {"Rh": [2.66, 2.66, 2.66, 2.66, 2.66, 2.66, 2.66, 2.66, 2.66, 2.66, 2.66, 2.66]}, "guest's Bader charge, e": 0.64, "guest's Bader volume, Å³": 11.0, "guest's moment, μB": 0.0, "relaxation volume, Å³": -1.7, "those distances in the perfect crystal, Å": {"Rh": [2.69, 2.69, 2.69, 2.69, 2.69, 2.69, 2.69, 2.69, 2.69, 2.69, 2.69, 2.69]}, "guest's distance from the site, Å": 0.0, "largest move of a host atom, Å": 0.03, "strain energy of the fixed cell, eV": 0.0, "atoms around the guest (x y z from it, Å)": "Rh 1.88 1.88 0.00; Rh 1.88 0.00 1.88; Rh 0.00 1.88 1.88; Rh 0.00 -1.88 1.88; Rh -1.88 1.88 0.00; Rh -1.88 0.00 1.88; Rh 0.00 1.88 -1.88; Rh 1.88 -1.88 0.00; Rh 1.88 0.00 -1.88; Rh 0.00 -1.88 -1.88; Rh -1.88 0.00 -1.88; Rh -1.88 -1.88 0.00"}}}, "compared": {"each route's highest saddle over the guest on its lowest site, eV": {"by vacancies": {"r²SCAN": 2.88, "PBEsol": 3.35, "RPBE": 2.63, "optB86b-vdW": 3.08}}}, "run_times": ["r²SCAN relaxation of the perfect supercell, in our DFT code (108 atoms): 53 s on 16 vCPUs (AMD EPYC).", "r²SCAN single points at the full cutoff, on the fine mesh with a search for lower electronic states, and on the coarse mesh, in our DFT code, 2 runs (108 atoms): 690 to 1,398 s each on 16 vCPUs (AMD EPYC, Intel Xeon).", "single points in PBEsol, RPBE, optB86b-vdW, in our DFT code, 2 runs (108 atoms): 174 to 278 s each on 8 vCPUs (AMD EPYC).", "relaxations of a reference crystal or molecule in each functional, in our DFT code, 4 runs (1 to 8 atoms): 6 to 13 s each on 8 vCPUs (AMD EPYC).", "a search for single sites' forms with the learned potential PET-OMat-S 1.0, which only proposes structures (108 atoms): 37 s on 4 vCPUs (Intel Xeon).", "r²SCAN relaxations of one site, in our DFT code (108 atoms): 80 s on 8 vCPUs (AMD EPYC)."]}